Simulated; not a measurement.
{"formula": "RuOCl2", "space_group": "Immm", "property": "dielectric response", "method": {"name": "r²SCAN+rVV10 finite displacements for the vibrations and the Born charges, by forces and Berry phases, and HSE06 perturbation theory for the electronic permittivity, at 0 K, in its magnetic order and averaged over that order's domains", "program": "dft", "known_error": "In our tests of this method on magnetic insulators in which HSE06 gave a value, most of them with a U, the electronic permittivity was typically 5% from the measured one (12 crystals, whose mean errors reached 10%), and the static one typically 7% (15, many measured at room temperature, whose mean errors reached 21%), but no tested crystal was made of layers or chains or had a moment on a 4d or 5d metal."}, "notes": ["Perturbation theory here doesn't take r²SCAN with spin, so the electronic permittivity is HSE06's, on the same structure.", "The indices and the reflectance, at normal incidence, hold well below the gap and above the vibrations, and the polarisability is by Clausius and Mossotti's relation. A single permittivity is a mean over directions, and the single index and the reflectance follow from the mean electronic permittivity. The principal indices are listed lowest first, and the birefringence is their spread.", "Tensors have x along a and y in the plane of a and b, and a Born tensor is that of the atom at its site's listed position, with a row for each direction of the field.", "The listed frequencies are harmonic, at Γ and transverse, with each degenerate set given once. Stability away from Γ wasn't calculated.", "The remaining notes are on the crystal's structure and ground state.", "Without a U, the gap in r²SCAN+rVV10 of a compound with moments on an open d shell can be several times too narrow.", "r²SCAN+rVV10 can choose the wrong magnetic order, or give one to a crystal that really has none."], "caution": "Some of these results are doubtful; see the notes after them.", "structure": {"cell": {"a": 3.533, "b": 3.662, "c": 11.233}, "sites": [["Ru", "2a", 0, 0, 0], ["O", "2d", 0.5, 0, 0.5], ["Cl", "4j", 0.5, 0, 0.1432]], "relaxed_in": "r²SCAN+rVV10", "starting_structure": "a calculated one from the Materials Project"}, "values": {"static_permittivity": 24.6, "electronic_permittivity": 12.7, "ionic_permittivity": 12.0, "refractive_index": 3.56, "principal_refractive_indices": [2.004, 2.48, 5.282], "birefringence": 3.278, "reflectance_below_the_gap": 0.315, "electronic_polarisability_Å3_per_formula_unit": 13.8, "static_permittivity_tensor": [[9.16, 0, 0], [0, 60.2, 0], [0, 0, 4.57]], "electronic_permittivity_tensor": [[6.15, 0, 0], [0, 27.9, 0], [0, 0, 4.01]], "born_charges_e": [{"site": "Ru", "mean": 8.04, "tensor": [[4.26, 0, 0], [0, 17.86, 0], [0, 0, 1.99]]}, {"site": "O", "mean": -5.71, "tensor": [[-0.73, 0, 0], [0, -15.99, 0], [0, 0, -0.41]]}, {"site": "Cl", "mean": -1.16, "tensor": [[-1.77, 0, 0], [0, -0.93, 0], [0, 0, -0.79]]}], "infrared_active_frequencies_cm-1": [193, 283, 293, 436, 440, 683], "permittivity_that_each_adds": [1.63, 0.94, 0.15, 0.07, 0.03, 9.14], "other_optical_frequencies_cm-1": [146, 281, 304], "highest_polar_longitudinal_frequency_cm-1": 964}, "ground_state": {"method": "r²SCAN+rVV10", "program": "dft", "energy_above_hull_meV_per_atom": 0, "magnetic_order": "antiferromagnetic"}, "notes_on_the_results": {"notes": ["Light that passes straight through the layers has indices of 2.480 and 5.282, which differ by 2.802.", "For a field straight across the layers the static permittivity is 4.57. Of the 12.0 that the ions add to the mean permittivity, 9.14 comes from the vibration at 683 cm⁻¹ (kinetic energy 88% O and 11% Ru) and 1.63 from that at 193 cm⁻¹ (62% Cl and 35% Ru). The polar vibrations' mean frequency, weighted by what each adds and taken over inverse squares, is 393 cm⁻¹.", "The lowest optical vibration's kinetic energy is 100% Cl, and the highest one's 88% O and 11% Ru.", "Where the gap without exact exchange is narrow or closed, as it is here, HSE06's electronic permittivity can be far off.", "Whether it has a gap depends on its magnetic state, since it is a metal in at least one other that was tried.", "The structure's symmetry forbids piezoelectricity.", "For comparison, the crystal was relaxed again and calculated wholly in PBEsol, with a U of 3.5 eV on Ru, without dispersion forces. Its volume there is 6.1% larger. Its gap on the k-mesh is then 1.24 eV. That gives a mean electronic permittivity of 13.32 and a static one of 19.5, with the lowest vibration at 135 cm⁻¹. That relaxation, and any run in PBEsol with phonons or Berry phases, count in this record's times, but not in its values.", "The remaining notes are on the crystal's structure and ground state.", "The ground state leaves out spin–orbit coupling, which is strong on Ru, and can change or remove the moments, and with them the order and any gap."]}, "run_times": {"this_property": ["r²SCAN+rVV10 finite-difference Γ-point phonons with their ground state (8 atoms, 144 k-points, spin-polarised): 52 s on 16 vCPUs (AMD EPYC).", "r²SCAN+rVV10 single point with Berry-phase polarisation, 9 runs (8 atoms, 605 k-points, spin-polarised): 8 to 45 s each on 16 vCPUs (AMD EPYC), summing to 4.5 min.", "HSE06 single point (8 atoms, 60 k-points, spin-polarised): 16 s on 16 vCPUs (AMD EPYC).", "HSE06 DFPT permittivity and Born charges with their ground state (8 atoms, 60 k-points, 2,080-point k-mesh for the field's response in a reduced basis, 32-point k-mesh for the exact exchange in that response, spin-polarised): 89 min on 32 vCPUs (Intel Xeon).", "PBEsol+U single point, 4 runs (8 atoms, spin-polarised): from 5 s (36 k-points, light settings) to 10 s (80 k-points) on 4 vCPUs (AMD EPYC), summing to 29 s.", "PBEsol+U search for the lowest filling of the orbitals, 2 runs (8 atoms, spin-polarised, light settings): 3 s (16 k-points) and 4 s (24 k-points) on 4 vCPUs (AMD EPYC).", "PBEsol+U relaxation, 2 runs (8 atoms, spin-polarised): 14 s (60 k-points, 5 steps) and 23 s (80 k-points, 9 steps) on 4 vCPUs (AMD EPYC).", "PBEsol+U relaxation (8 atoms, 288 k-points, spin-polarised, 5 steps): 12 s on 16 vCPUs (AMD EPYC).", "PBEsol+U single point with band energies, 3 runs (8 atoms, 288 k-points, spin-polarised): from 9 s (bands at 75 k-points) to 12 s (bands at 138 k-points) on 16 vCPUs (AMD EPYC), summing to 31 s.", "PBEsol+U single point with band energies (8 atoms, 288 k-points, bands at 30 k-points, spin-polarised): 21 s on 4 vCPUs (AMD EPYC).", "PBEsol+U DFPT Γ-point phonons, permittivity and Born charges with their ground state (8 atoms, 144 k-points, further k-points of its own for the field's response, spin-polarised): 71 s on 16 vCPUs (AMD EPYC).", "Together these used 49 vCPU-hours."]}}